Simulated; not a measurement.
{"formula": "Ni(CO3)(O2)", "space_group": "P1", "property": "a calculation that gave no result", "of": {"calculation": "the phonons' Boltzmann equation", "settings": {"functional": "r2SCAN+U", "temperature": 300, "grain": 100}}, "method": {"name": "the phonons' Boltzmann equation, for the crystal as relaxed in r²SCAN+U+rVV10 (U = 2.4 eV on Ni)", "program": "dft"}, "notes": ["The remaining notes are on the crystal's structure and ground state.", "In our tests on oxides, the gap in r²SCAN with a U missed measured ones by 0.5 eV on average, and was about as often too wide as too narrow.", "r²SCAN+U+rVV10 can choose the wrong magnetic order, or give one to a crystal that really has none."], "caution": "The crystal's structure or ground state is in some doubt; see the notes after the results.", "structure": {"cell": {"a": 3.103, "b": 4.494, "c": 6.016, "alpha": 79.88, "beta": 82.16, "gamma": 87.12}, "sites": [["Ni", "1a", 0, 0, 0], ["C", "1a", 0.5799, 0.4318, 0.081], ["O", "1a", 0.0451, 0.7053, 0.54], ["O", "1a", 0.1429, 0.9115, 0.626], ["O", "1a", 0.4973, 0.309, 0.9097], ["O", "1a", 0.4944, 0.7171, 0.0814], ["O", "1a", 0.7809, 0.2734, 0.2303]], "relaxed_in": "r²SCAN+U+rVV10 (U = 2.4 eV on Ni)", "starting_structure": "a calculated one from the Alexandria database"}, "ground_state": {"method": "r²SCAN+U+rVV10", "program": "dft", "energy_above_hull_meV_per_atom": 162, "magnetic_order": "antiferromagnetic"}, "notes_on_the_results": {"notes": ["The conductivity isn't settled, since in 1 of the first 2 pairs of displaced supercells the electrons settled with other magnetic moments than the crystal's at rest.", "The remaining notes are on the crystal's structure and ground state.", "The crystal holds O₂ or O₃ units that are hardly reduced. They gain from oxygen's fitted energy without having reacted, so it looks more stable than it is."]}, "run_times": {"this_calculation": ["Drawing of randomly displaced supercells: 3 s on 4 vCPUs (AMD EPYC).", "r²SCAN+U+rVV10 single point, 4 runs (spin-polarised): from 17 s to 22 s (both of those: 70 atoms, 4 k-points) on 16 vCPUs (AMD EPYC), summing to 81 s.", "Together these used 22 vCPU-minutes."]}}